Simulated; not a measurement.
{"formula": "Ba2PdZn6", "space_group": "P-3m1", "property": "plasma frequency and Fermi velocity", "method": {"name": "r²SCAN", "program": "The DFT code and BoltzTraP2 26.3.1", "known_error": "In our tests on 28 metals, its plasma frequencies missed the measured ones by 13% in the median and were mostly too high, most of all in the magnets Fe and FeSn, at 1.7 and 2.6 times the measured."}, "notes": ["BoltzTraP2 interpolated the bands from 858 irreducible k-points. The sums over the Fermi surface are at 300 K, without spin–orbit coupling. The plasma frequency is Drude's, unscreened. All electrons are taken to have one mean free path λ, which isn't calculated. Correlations that make electrons heavier are left out."], "values": {"plasma_frequency_eV": 4.26, "rms_fermi_velocity_1e5_m_per_s": 5.28, "resistivity_times_mean_free_path_1e-16_ohm_m2": 15.6, "lowest_plasma_frequency_eV": 4.12, "highest_plasma_frequency_eV": 4.51, "resistivity_times_mean_free_path_along_best_axis_1e-16_ohm_m2": 13.6, "resistivity_times_mean_free_path_along_worst_axis_1e-16_ohm_m2": 16.8}, "structure": {"cell": {"a": 6.405, "c": 5.871}, "sites": [["Ba", "2d", "1/3", "2/3", 0.1716], ["Pd", "1a", 0, 0, 0], ["Zn", "6i", 0.1529, 0.8471, 0.6682]], "relaxed_in": "r²SCAN", "starting_structure": "a calculated one from the Alexandria database"}, "ground_state": {"method": "r²SCAN", "program": "dft", "energy_above_hull_meV_per_atom": 133, "magnetic_order": "none"}, "notes_on_the_results": {"notes": ["The plasma frequency is 4.12 eV in the ab plane and 4.51 along c, with a root mean square of 4.26. On their own k-mesh, these sums have 0.58 states per eV and atom at the Fermi level.", "The resistivity times λ is 16.8 × 10⁻¹⁶ Ω m² in the ab plane and 13.6 along c, with a harmonic mean of 15.6."]}, "run_times": {"this_property": ["r²SCAN single point with band energies (9 atoms, 252 k-points, bands at 62 k-points): 23 s on 4 vCPUs (Intel Xeon).", "r²SCAN single point with band energies, 6 runs (9 atoms, 252 k-points): from 8 s to 19 s (both of those: bands at 320 k-points) on 16 vCPUs (AMD EPYC), summing to 77 s.", "BoltzTraP2, band interpolation and Boltzmann transport, 4 runs (9 atoms, 6 bands): from 5 s (62 irreducible k-points) to 9 s (858 irreducible k-points) on 4 vCPUs (Intel Xeon), summing to 28 s.", "Together these used 24 vCPU-minutes."]}}